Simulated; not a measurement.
{"formula": "C14H20O4", "space_group": "P-1", "property": "relaxed structure and formation energy", "method": {"name": "r²SCAN+rVV10", "program": "dft", "known_error": "On molecular and organic crystals with hydrogen in our tests, none with a Hubbard U, it put 14 formation energies 0.1 eV per atom below their measured enthalpies, and made volumes 5% too small, on average. Its competing phases and elements may have used any of our builds. Put on one zero, their energies agreed within 0.13 meV per atom in nine of ten, but about one magnetic run in fifty ended in another state."}, "notes": ["The hull is built from a list of measured and predicted phases of these elements, in the same method. Most of those were relaxed by a learned potential and then loosely by DFT, which in a few left the potential's cell as it was.", "The formation energy leaves out zero-point energy, which matters with so much hydrogen.", "The cohesive energy is relative to free atoms, and not to free molecules.", "An organic compound can lie far above the hull and still keep, since its bonds change only over high barriers.", "The groups are judged by their atoms' distances, and leave out bonds to metals.", "A label such as C1 counts that element's sites, in the structure's order.", "The formation energy is relative to graphite, H₂ molecules and O₂ molecules.", "Our list of phases has no other structure of this formula, so none was compared.", "In a crystal of molecules, the gap in r²SCAN+rVV10 was typically 35 to 45% narrower than by G₀W₀ in our tests."], "structure": {"cell": {"a": 6.252, "b": 6.316, "c": 16.377, "alpha": 92.85, "beta": 96.32, "gamma": 118.29}, "sites": [["C", "2i", 0.005, 0.0577, 0.3699], ["C", "2i", 0.033, 0.9515, 0.7246], ["C", "2i", 0.0959, 0.2962, 0.1135], ["C", "2i", 0.1018, 0.8854, 0.3955], ["C", "2i", 0.1641, 0.1035, 0.1462], ["C", "2i", 0.1904, 0.3164, 0.4076], ["C", "2i", 0.2119, 0.1239, 0.2425], ["C", "2i", 0.3071, 0.9496, 0.2697], ["C", "2i", 0.3385, 0.4981, 0.096], ["C", "2i", 0.3462, 0.9609, 0.3641], ["C", "2i", 0.3996, 0.3817, 0.282], ["C", "2i", 0.4012, 0.1701, 0.1097], ["C", "2i", 0.4358, 0.3914, 0.3766], ["C", "2i", 0.4676, 0.7808, 0.5978], ["H", "2i", 0.0052, 0.1696, 0.9397], ["H", "2i", 0.032, 0.3006, 0.6305], ["H", "2i", 0.0194, 0.3627, 0.1588], ["H", "2i", 0.1058, 0.8302, 0.7421], ["H", "2i", 0.1212, 0.4408, 0.3906], ["H", "2i", 0.1261, 0.8893, 0.463], ["H", "2i", 0.168, 0.1337, 0.7532], ["H", "2i", 0.1713, 0.9972, 0.6083], ["H", "2i", 0.1728, 0.766, 0.2418], ["H", "2i", 0.238, 0.8711, 0.9466], ["H", "2i", 0.2164, 0.3278, 0.4752], ["H", "2i", 0.3161, 0.5718, 0.0392], ["H", "2i", 0.2903, 0.7257, 0.6188], ["H", "2i", 0.3366, 0.5105, 0.2649], ["H", "2i", 0.4356, 0.6449, 0.146], ["H", "2i", 0.4159, 0.837, 0.3815], ["H", "2i", 0.4368, 0.7719, 0.5301], ["H", "2i", 0.4236, 0.5609, 0.7402], ["H", "2i", 0.4313, 0.423, 0.5969], ["H", "2i", 0.4792, 0.9952, 0.2464], ["O", "2i", 0.0139, 0.1356, 0.8815], ["O", "2i", 0.0715, 0.7974, 0.961], ["O", "2i", 0.4935, 0.3879, 0.0842], ["O", "2i", 0.5018, 0.9557, 0.8981]], "relaxed_in": "r²SCAN+rVV10", "before_relaxation": {"source": "a measured one from the Crystallography Open Database", "space_group": "P-1", "cell": {"a": 6.374, "b": 6.41, "c": 16.59, "alpha": 91.78, "beta": 96.66, "gamma": 118.38}, "sites": [["C", "2i", 0.0139, 0.0572, 0.3691], ["C", "2i", 0.0237, 0.9525, 0.7243], ["C", "2i", 0.0984, 0.2902, 0.1137], ["C", "2i", 0.111, 0.8883, 0.3959], ["C", "2i", 0.1711, 0.1054, 0.1479], ["C", "2i", 0.1952, 0.3122, 0.4052], ["C", "2i", 0.2174, 0.1241, 0.2429], ["C", "2i", 0.3137, 0.9539, 0.2714], ["C", "2i", 0.3335, 0.4916, 0.0945], ["C", "2i", 0.3517, 0.9645, 0.3646], ["C", "2i", 0.4002, 0.3791, 0.2808], ["C", "2i", 0.4045, 0.1744, 0.1115], ["C", "2i", 0.4365, 0.3882, 0.3743], ["C", "2i", 0.4665, 0.7804, 0.5989], ["H", "2i", 0.0021, 0.1563, 0.9285], ["H", "2i", 0.0062, 0.2773, 0.6264], ["H", "2i", 0.0312, 0.348, 0.1553], ["H", "2i", 0.0889, 0.8453, 0.7412], ["H", "2i", 0.1325, 0.4218, 0.3888], ["H", "2i", 0.1346, 0.8942, 0.4562], ["H", "2i", 0.1424, 0.1167, 0.7477], ["H", "2i", 0.1434, 0.9921, 0.6108], ["H", "2i", 0.1973, 0.7889, 0.2482], ["H", "2i", 0.2052, 0.8625, 0.9461], ["H", "2i", 0.2186, 0.32, 0.4655], ["H", "2i", 0.3045, 0.5572, 0.0437], ["H", "2i", 0.3095, 0.7311, 0.618], ["H", "2i", 0.3406, 0.4905, 0.2637], ["H", "2i", 0.4071, 0.6215, 0.1396], ["H", "2i", 0.4151, 0.8542, 0.3817], ["H", "2i", 0.4416, 0.7734, 0.5387], ["H", "2i", 0.4436, 0.5703, 0.7391], ["H", "2i", 0.4454, 0.4455, 0.602], ["H", "2i", 0.4685, 0.9992, 0.2512], ["O", "2i", 0.0008, 0.1328, 0.8783], ["O", "2i", 0.067, 0.8065, 0.9597], ["O", "2i", 0.4916, 0.3894, 0.0848], ["O", "2i", 0.4968, 0.9454, 0.8953]]}}, "values": {"formation_energy_eV_per_atom": -0.313, "energy_above_hull_meV_per_atom": 126, "cohesive_energy_eV_per_atom": 4.68, "band_gap_eV": 4.62, "gap_is_direct": true, "least_direct_gap_eV": 4.62, "density_g_per_cm3": 1.49, "volume_Å3_per_atom": 7.4, "magnetic_order": "none", "covalent_groups_of_non_metals_per_formula_unit": {"C14H20O4": 1}, "dimensions_of_bonding": 0, "is_polar": false, "nearest_neighbours_Å": {"H–O": 0.98, "C–H": 1.09, "C–O": 1.22, "C–C": 1.52}, "neighbours": {"C1, C10 and C13": "1 H at 1.10 Å and 3 C at 1.53 Å", "C2, C4, C6, C8, C11 and C14": "2 H at 1.09 to 1.10 Å (107° apart) and 2 C at 1.53 to 1.54 Å (C–C–C 109 to 111°)", "C3": "1 H at 1.09 Å, 1 O at 1.41 Å and 2 C at 1.52 and 1.57 Å", "C5": "1 O at 1.40 Å and 3 C (1 at 1.54, 1 at 1.56 and 1 at 1.57 Å)", "C7": "4 C (3 at 1.54 and 1 at 1.56 Å)", "C9": "2 H at 1.09 Å (109° apart), 1 O at 1.46 Å and 1 C at 1.52 Å (O–C–C 106°)", "C12": "2 O at 1.22 and 1.33 Å (121° apart) and 1 C at 1.54 Å", "H1 and H10": "1 O at 0.98 Å, facing 1 O at 1.77 to 1.78 Å (O–H···O 166 to 169°)", "H2, H3, H4, H5, H6, H7, H8, H9, H11, H12, H13, H14, H15, H16, H17, H18, H19 and H20": "1 C at 1.09 to 1.10 Å", "O1 and O2": "1 H at 0.98 Å and 1 C at 1.40 to 1.41 Å", "O3": "2 C at 1.33 and 1.46 Å (111° apart)", "O4": "1 C at 1.22 Å"}, "lowest_mixture_of_other_formulas": [{"formula": "CH4", "space_group": "I-43m", "share_of_atoms": 0.395, "formation_energy_eV_per_atom": -0.258, "structure_is_from": "the Materials Project"}, {"formula": "H2O", "space_group": "R-3", "share_of_atoms": 0.316, "formation_energy_eV_per_atom": -1.067, "structure_is_from": "the Materials Project"}, {"formula": "C", "share_of_atoms": 0.289}], "energy_above_that_mixture_meV_per_atom": 126}, "measured": ["Measured at 153 K: a = 6.374 Å, b = 6.410 Å, c = 16.590 Å, α = 91.78°, β = 96.66° and γ = 118.38° (Journal of Organic Chemistry, 2009; COD 4024561). The relaxed volume is 4.6% smaller. In the measured cell, the relaxed fractional coordinates put every atom but H within 0.09 Å of its measured place, and every H within 0.20 Å. A measured place of H is often rough, above all where it was found with X-rays, which hardly see H and put it too near the atom that it is bonded to."], "notes_on_the_results": {"notes": ["DFT reaches this structure both by itself and after a learned potential has taken the relaxation's first steps. No distortion of lower symmetry was looked for, except any that an order of spins or orbitals brings, so the crystal may be unstable against one.", "The strongest bonds, judged by their lengths, form separate C₁₄H₂₀O₄ groups, and the shortest contact between those is H–O at 1.77 Å. Between atoms other than H it is O–O at 2.73 Å.", "No moments survive from a start with parallel spins.", "The band gap is direct, at Γ. The valence bands are as high at the zone-boundary point k = (0, 0, 0.5), to within 0.01 eV. Here k is in the reciprocal axes of the conventional cell."]}, "run_times": {"relaxation_and_ground_state": ["The learned potential PET-MAD, first guess at the structure, which DFT may not use (76 atoms): 53 s on 4 vCPUs (Intel Xeon).", "r²SCAN+rVV10 single point, 2 runs (76 atoms, 24 k-points, spin-polarised): 13 to 15 s each on 16 vCPUs (AMD EPYC).", "r²SCAN+rVV10 relaxation, 4 runs (76 atoms): from 14 s (12 k-points, 6 steps) to 42 s (24 k-points, 15 steps) on 16 vCPUs, summing to 1.7 min.", "r²SCAN+rVV10 single point with band energies, 2 runs (76 atoms, 24 k-points): 8 s (bands at 14 k-points) and 26 s (bands at 74 k-points) on 16 vCPUs (AMD EPYC).", "Together these used 48 vCPU-minutes."]}}